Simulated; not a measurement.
{"series": "Capture at the levels of Mg_Al–Zn_Al in α-Al₂O₃", "what_changes": "the charge", "about": "These values are gathered from the members' own records, and the series may have further members that aren't given here. A pair of members is compared in the methods that have both. The methods disagree on it if two put it in opposite orders, each by more than any stated margin, and it's otherwise too close to tell if one is within that margin. Signs are counted likewise. A percentage is null where the mean size is within the margin. Agreement between methods doesn't show that they're right.", "quantities": [{"quantity": "the level above the valence band, in eV", "methods_and_checks": ["DFT, in supercells of 120 to 224 sites, with the screened hybrid HSE06, r²SCAN with 1/ε∞ of exact exchange (DD-r²SCAN), the middle-range hybrid HISS and plain r²SCAN. Each has its own band edges and its own curves, along the line between the two charges' minima. A small v is a vacancy. HSE06's levels passed their lab check, missing 55 measured ones, mostly in Si, Ge and GaN, by 0.13 eV on average (10% of the gap), while HISS's and r²SCAN's failed it. HSE06's differences within a host missed by 0.14 eV, nearly their own mean size, its only three in oxides were about 0.4 eV too shallow, and no gate oxide or silicon nitride was checked."], "members": [{"member": "(+1/0)", "note": "Its own record has further notes.", "HSE06": 0.38, "DD-r²SCAN": 1.35, "HISS": 0.82}, {"member": "(0/-1)", "note": "Its own record has further notes.", "HSE06": 0.99, "DD-r²SCAN": 1.87, "HISS": 1.33, "r²SCAN": 0.64}, {"member": "(-1/-2)", "note": "Its own record has further notes.", "HSE06": 1.7, "DD-r²SCAN": 2.67, "HISS": 2.15, "r²SCAN": 1.36}], "agreement": {"margin": 0.03, "all methods": {"on_each_member's_sign": {"agree": 3, "disagree": 0}, "on_each_pair's_order": {"agree": 3, "disagree": 0}}, "DD-r²SCAN against HSE06": {"on_each_member's_sign": {"agree": 3, "disagree": 0}, "on_each_pair's_order": {"agree": 3, "disagree": 0}, "mean_difference": 0.94, "mean_absolute_difference_as_percent_of_the_mean_size": 91.9, "mean_absolute_difference_in_changes_between_members_as_percent_of_their_mean_size": 6.8}, "HISS against HSE06": {"on_each_member's_sign": {"agree": 3, "disagree": 0}, "on_each_pair's_order": {"agree": 3, "disagree": 0}, "mean_absolute_difference_as_percent_of_the_mean_size": 40.1, "mean_absolute_difference_in_changes_between_members_as_percent_of_their_mean_size": 8.3}, "r²SCAN against HSE06": {"on_each_member's_sign": {"disagree": 0}, "on_each_pair's_order": {"disagree": 0}, "mean_difference": -0.345, "mean_absolute_difference_as_percent_of_the_mean_size": 25.7, "mean_absolute_difference_in_changes_between_members_as_percent_of_their_mean_size": 1.4}}}, {"quantity": "the mean of the two charges' relaxation energies, in eV", "methods_and_checks": ["DFT, in supercells of 120 to 224 sites, with the screened hybrid HSE06, r²SCAN with 1/ε∞ of exact exchange (DD-r²SCAN), the middle-range hybrid HISS and plain r²SCAN. Each has its own band edges and its own curves, along the line between the two charges' minima. A small v is a vacancy. These missed their lab check: 20 in HSE06, mostly in GaN, were too large by 0.17 eV on average (53% of their mean), as an offset and not a factor, though changes within a host were good to 28%."], "members": [{"member": "(+1/0)", "note": "Its own record has further notes. HSE06's rests on an extended curve.", "HSE06": 1.01, "DD-r²SCAN": 1.33, "HISS": 1.29}, {"member": "(0/-1)", "note": "Its own record has further notes.", "HSE06": 0.79, "DD-r²SCAN": 1.29, "HISS": 1.25, "r²SCAN": 0.63}, {"member": "(-1/-2)", "note": "Its own record has further notes.", "HSE06": 0.94, "DD-r²SCAN": 1.36, "HISS": 1.33, "r²SCAN": 0.78}], "agreement": {"margin": 0.03, "all methods": {"on_each_member's_sign": {"agree": 3, "disagree": 0}}, "DD-r²SCAN against HSE06": {"on_each_member's_sign": {"agree": 3, "disagree": 0}, "on_each_pair's_order": {"disagree": 0}, "mean_difference": 0.413, "mean_absolute_difference_as_percent_of_the_mean_size": 45.3, "mean_absolute_difference_in_changes_between_members_as_percent_of_their_mean_size": 81.8}, "HISS against HSE06": {"on_each_member's_sign": {"agree": 3, "disagree": 0}, "mean_difference": 0.377, "mean_absolute_difference_as_percent_of_the_mean_size": 41.2, "mean_absolute_difference_in_changes_between_members_as_percent_of_their_mean_size": 81.8}, "r²SCAN against HSE06": {"on_each_member's_sign": {"disagree": 0}, "on_each_pair's_order": {"disagree": 0}, "mean_difference": -0.16, "mean_absolute_difference_as_percent_of_the_mean_size": 18.5, "mean_absolute_difference_in_changes_between_members_as_percent_of_their_mean_size": 0.0}}}, {"quantity": "the classical barrier to capturing a hole, in eV, where the level is in the gap and the curves give one under 2.5", "methods_and_checks": ["DFT, in supercells of 120 to 224 sites, with the screened hybrid HSE06, r²SCAN with 1/ε∞ of exact exchange (DD-r²SCAN), the middle-range hybrid HISS and plain r²SCAN. Each has its own band edges and its own curves, along the line between the two charges' minima. A small v is a vacancy. These missed their lab check: half of 16 in HSE06 were 0.12 to 2.3 eV where the measured activation energy is under 0.09, so a high one doesn't show that the real capture is slow."], "members": [{"member": "(+1/0)", "note": "Its own record has further notes. HSE06's, DD-r²SCAN's and HISS's rest on an extended curve.", "DD-r²SCAN": 0.0, "HISS": 0.04}, {"member": "(0/-1)", "note": "Its own record has further notes. HSE06's and r²SCAN's rest on an extended curve. In DD-r²SCAN and HISS the carrier moves to other atoms on the way to the valence band, and the curves follow it.", "HSE06": 0.02, "HISS": 0.04, "r²SCAN": 0.0}, {"member": "(-1/-2)", "note": "Its own record has further notes. DD-r²SCAN's and r²SCAN's rest on an extended curve."}]}]}